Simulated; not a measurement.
{"formula": "MgAuIn", "space_group": "F-43m", "property": "orbital make-up of the electronic states", "method": {"name": "r²SCAN, with Löwdin's projections of the states", "program": "our DFT code", "known_error": "In our tests on 61 crystals, our DFT code and VASP agreed within 0.05 eV on a centre and 1 point on a share nine times in ten, but another choice of orbitals often changes a share by 10 to 60% of itself, and typically moves a centre by 0.1 eV, or by 0.3 for an early metal's d and 0.7 for a metal's p."}, "notes": ["Our DFT code projects the states on free atoms' orbitals, made orthogonal by Löwdin's method, and our own script averages over energy, so counts and shares are approximate.", "A shell's centre is the mean energy of the middle 80% of its filled states, over all its element's atoms, and its marks are the means around their 10% and 90% points. Its count includes its share of the bonds, so a formally empty shell has one too.", "Energies are from the Fermi level, and states are counted down to −12 eV, or −17 for In 5s and In 5p. A shell may have gaps between its marks, so its centre is a mean and needn't be a level. Weight in a distant band can pull a mark far out, and the centre too.", "Densities of states are of both spins, and are converged to about 5%, except beside narrow peaks and in dips. Those at the Fermi level are averaged over about 0.1 eV, so beside a steep edge they take in its tail.", "The rest of the states lies in shells that aren't named, such as most elements' outer s, or in no orbital, as between the atoms. Most metals' empty p shells aren't projected on, so their neighbours' counts and shares take in part of that weight.", "These states are calculated without spin–orbit coupling, which would split Au 5d and In 5p."], "structure": {"cell": {"a": 6.452}, "sites": [["Mg", "4a", 0, 0, 0], ["Au", "4c", 0.25, 0.25, 0.25], ["In", "4b", 0.5, 0.5, 0.5]], "relaxed_in": "r²SCAN", "starting_structure": "a calculated one, made by putting other elements into a structure from the Materials Project or the Crystallography Open Database and relaxing it with the learned potential PET-OMat"}, "values": {"filled_shells": {"Au 5d": {"electrons_per_atom": 9.7, "centre_eV": -5.16, "lower_mark_eV": -5.8, "upper_mark_eV": -4.5}, "In 5s": {"electrons_per_atom": 1.5, "centre_eV": -5.45, "lower_mark_eV": -8.0, "upper_mark_eV": -1.5}, "In 5p": {"electrons_per_atom": 2.6, "centre_eV": -2.68, "lower_mark_eV": -6.1, "upper_mark_eV": -0.3}}, "states_at_the_fermi_level_per_eV_per_atom": 0.38, "mean_states_per_eV_per_atom_in_ranges_from_the_fermi_level": {"−1.5 to 0 eV": 0.39, "−0.3 to 0 eV": 0.39, "0 to 0.3 eV": 0.37, "0 to 1.5 eV": 0.33}, "shares_at_the_fermi_level_percent": {"In 5p": 64, "In 5s": 7, "Au 5d": 6, "the rest": 24}, "states_at_the_fermi_level_per_eV_per_atom_of_its_element": {"Au 5d": 0.067, "In 5s": 0.077, "In 5p": 0.72}}, "ground_state": {"method": "r²SCAN", "program": "our DFT code", "energy_above_hull_meV_per_atom": 0, "magnetic_order": "none"}, "notes_on_the_results": {"notes": ["Within 1.5 eV of the Fermi level the density of states, per eV and atom and averaged over about 0.1 eV, is highest (0.44) at −0.85 eV. Within 1.5 eV of the Fermi level it is lowest (0.23) at the upper end of that range."]}, "run_times": {"this_property": ["Our DFT code, r²SCAN single point with density of states (3 atoms, 10×10×10 k-mesh, 18×18×18 k-mesh for the density of states): 14 s on 4 vCPUs (AMD EPYC)."]}}